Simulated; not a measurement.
{"formula": "CePdIn5", "space_group": "P4/mmm", "property": "Bader charges", "method": {"name": "r²SCAN, with Bader's analysis of the density", "program": "our DFT code", "known_error": "In our tests on over 100 crystals, our DFT code's and VASP's mean charges of an element differed by 0.01 e in the median, and by about 0.3 e at most, in perchlorates, where our DFT code's match a calculation with all the electrons."}, "notes": ["Sites are numbered by element in the order of the structure's list, and are given only where an element's atoms differ by 0.05 e or more.", "A Bader charge is not an oxidation state: in a salt it's usually smaller, and in an alloy it also counts how the atoms share the space.", "Our own script averages the atoms' charges, and gives any maximum of the density on a bond between two like atoms of a non-metal or metalloid to those atoms.", "Electrons between the atoms, as in an electride, count as an atom's unless the density has a maximum there.", "The remaining notes are on the crystal's structure and ground state.", "r²SCAN leaves the 4f electron of trivalent Ce at the Fermi level, which can make an insulator a metal. A partly filled 4f shell has several states in r²SCAN, and a calculation can end in one that is up to 0.1 eV per atom above the lowest.", "r²SCAN can give a metal moments that are too large, or that the real one lacks, and can choose the wrong order."], "caution": "The crystal's structure or ground state is in some doubt; see the notes after the results.", "structure": {"cell": {"a": 4.735, "c": 7.525}, "sites": [["Ce", "1a", 0, 0, 0], ["Pd", "1b", 0, 0, 0.5], ["In", "1c", 0.5, 0.5, 0], ["In", "4i", 0, 0.5, 0.3004]], "relaxed_in": "r²SCAN", "starting_structure": "a calculated one from the Open Quantum Materials Database"}, "values": {"mean_charges_e": {"Ce": 1.22, "Pd": -0.89, "In": -0.07}, "charges_of_unlike_sites_e": {"In1": -0.39, "In2": 0.01}, "mean_basin_volumes_Å3": {"Ce": 22.1, "Pd": 21.8, "In": 25.0}}, "ground_state": {"method": "r²SCAN", "program": "our DFT code", "energy_above_hull_meV_per_atom": 0, "magnetic_order": "antiferromagnetic", "kind_of_order_is_decided_in_this_method": false}, "notes_on_the_results": {"notes": ["The remaining notes are on the crystal's structure and ground state.", "The magnetic order is undecided, since the lowest states are too close to rank with confidence."]}, "run_times": {"this_property": ["Our DFT code, r²SCAN single point with Bader charges (14 atoms, 256 k-points, spin-polarised): 72 s on 16 vCPUs (AMD EPYC)."]}}